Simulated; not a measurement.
{"formula": "Cs2CePuSe4", "space_group": "P2/m", "property": "magnetic ordering temperature, exchange couplings and magnons", "method": {"name": "r²SCAN linear response, with a classical Monte Carlo", "program": "The DFT code and UppASD 6.0.2", "known_error": "Our tests had too few crystals with such spins to give its error."}, "notes": ["These values belong to the calculated collinear order, which may well not be the real one, and another order would have others.", "Because of the f moments of Ce and Pu, none of the figures below is given as a value.", "The spins are turned slightly, with all the electrons free to relax, and the energy is mapped on E = −Σ J e·e over pairs of unit vectors, so a positive J favours parallel spins.", "The response is on a k-mesh of 32 points, with 332 empty bands and a smearing of 0.05 eV.", "The Curie–Weiss temperature is much rougher than an ordering temperature, and can have the wrong sign where couplings compete.", "The remaining notes are on the crystal's structure and ground state.", "r²SCAN leaves the 4f electron of trivalent Ce at the Fermi level, which can make an insulator a metal. A partly filled 4f shell has several states in r²SCAN, and a calculation can end in one that is up to 0.1 eV per atom above the lowest.", "A partly filled 5f shell has several states in r²SCAN, and a calculation can end in one that is up to 0.1 eV per atom above the lowest, with another gap and another ranking of the magnetic orders.", "r²SCAN puts the filled 5f levels of plutonium too high and the empty ones too low, so the real gap may be much wider than r²SCAN's.", "r²SCAN+rVV10 can choose the wrong magnetic order, or give one to a crystal that really has none."], "caution": "Some of these results are doubtful; see the notes after them.", "values": {"neel_temperature_K": null}, "structure": {"cell": {"a": 7.589, "b": 4.364, "c": 8.673, "beta": 106.98}, "sites": [["Cs", "1a", 0, 0, 0], ["Cs", "1e", 0.5, 0.5, 0], ["Ce", "1f", 0, 0.5, 0.5], ["Pu", "1g", 0.5, 0, 0.5], ["Se", "2m", 0.2336, 0, 0.691], ["Se", "2n", 0.2738, 0.5, 0.3114]], "relaxed_in": "r²SCAN+rVV10", "starting_structure": "a calculated one from the Alexandria database"}, "ground_state": {"method": "r²SCAN+rVV10", "program": "dft", "energy_above_hull_meV_per_atom": 2, "magnetic_order": "antiferromagnetic"}, "notes_on_the_results": {"notes": ["In this calculation it is an insulator, with a gap of 0.41 eV. That is judged on a k-mesh, between whose points so narrow a gap may close. Its spins are Ce 1.01 and Pu 4.98 μB, with what they induce around them. Spin–orbit coupling is left out, and the functional describes the f moments of Ce and Pu badly, so what follows may be far from the truth.", "The chief couplings in meV, each with the first atom's number of such neighbours and how their spins lie: Ce–Ce −0.13 (2 at 4.36 Å, half opposed); Pu–Pu +4.58 (2 at 4.36 Å, half opposed); Ce–Pu +0.91 (4 at 4.38 Å, 25% opposed), +0.04 (4 at 7.57 Å, 75% opposed).", "All of one atom's couplings add up to: Ce +1.85, Pu +0.92 meV. In such a sum each counts as positive where it favours this order. The model fades them out between 7 and 14 Å, and each sum is of the faded ones, though the chief couplings are given whole. Pairs that the crystal's symmetry relates have different couplings in this order, which no Heisenberg model on a rigid lattice would give. The couplings are therefore averaged, and then add up to: Ce +1.78, Pu +1.66 meV. In the model, parallel spins lie 3.3 meV per spin below this order, with the structure held.", "Cooled in UppASD, the model ends in another collinear order, 3.3 meV per spin below this order. That gain is 79.2% of the cooled state's energy. In that state the Pu–Pu pairs at 4.36 Å that are opposed in this order have a mean cosine of +1.00, and the Ce–Pu pairs at 4.38 Å that are opposed in this order have a mean cosine of +1.00. That is for the averaged couplings. With those that were calculated, a small turn lowers this order's energy markedly, so a canted state or another order may lie lower.", "In a classical Monte Carlo (UppASD) the cooled state orders at 15 K, against 41 K in mean field. That state isn't the collinear order that was calculated. Couplings from small turns may not hold so far from the calculated order, so they suggest only that turning some spins would lower it. In one direction its order has next to no stiffness, since its layers or chains are hardly coupled or since couplings cancel, and a lone layer or chain of such spins never quite orders. So the Monte Carlo's figure is only an estimate: the temperature at which the order spreads across the finite sample that was simulated, or across one of its layers. Whether and where the real crystal orders would depend on its anisotropy and on quantum fluctuations, which are left out. The Curie–Weiss temperature is +40 K for these classical spins.", "In our tests this response put near neighbours' couplings up to about 4 meV too far in favour of the order that it started from. With couplings as weak as these, that can decide whether the order is stable, and raise its temperature and its magnons' energies and speeds.", "With the same couplings, quantum spins that all had one S would have mean-field and Curie–Weiss temperatures (S + 1)/S times as large as these classical ones. But the model's moments differ in size, and if the real spins do too, no such factor holds.", "The remaining notes are on the crystal's structure and ground state.", "The ground state's moments on plutonium are the spins alone, without the orbital moments that spin–orbit coupling brings. The real moments on plutonium, and their order, may be quite different, or they may vanish.", "The ground state's band edges weren't searched for again with spin–orbit coupling, so its gap with that may be too wide."]}, "run_times": {"this_property": ["r²SCAN single point (32 atoms, 18 k-points, spin-polarised, light settings): 11 min on 16 vCPUs (Intel Xeon).", "r²SCAN single point with exchange couplings (32 atoms, 32 k-points, spin-polarised): 31 min on 32 vCPUs (AMD EPYC).", "UppASD, classical Heisenberg Monte Carlo temperature scan with the model's ground state (8 spins and 360 couplings per cell, supercells of some thousands of spins): 97 s on 16 vCPUs (Intel Xeon).", "Together these used 20 vCPU-hours."]}}